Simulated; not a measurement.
{"material": "amorphous Zn₃₆In₂₄Sn₂₂Mg₁₈ oxide", "nominal_atomic_percent": {"In": 10.26, "Mg": 7.69, "O": 57.26, "Sn": 9.4, "Zn": 15.38}, "how_its_cells_were_made": "The learned potential PET-MAD-S 1.6 cooled 6 melts of about 98 atoms (starting temperature 3200 to 3900 K) at 70 to 230 K/ps, with its pressure corrected to DFT's, to 45% of their starting temperature, and then to 300 K in a few ps. VASP, in r²SCAN+rVV10 without spin, then relaxed each glass's atoms and volume at 0 K. Springs kept the hot anions from pairing. So fast a quench leaves more disorder than a real glass has, and the composition may really crystallise or unmix.", "cell": "Number 2 of 6. One cell's values scatter about the glass's.", "atoms_in_the_cell": {"In": 10, "Mg": 7, "O": 55, "Sn": 9, "Zn": 15}, "structure": {"method": "A learned potential's quench, last relaxed in r²SCAN+rVV10 by our DFT code.", "cubic_cell_side_angstrom": 10.682, "positions_angstrom": {"In": [[9.9, 10.33, 8.11], [5.91, 3.38, 4.7], [2.26, 6.6, 6.82], [2.22, 0.78, 3.27], [5.63, 0.85, 1.81], [2.1, 6.08, 10.42], [7.43, 8.38, 2.1], [5.01, 8.32, 6.76], [5.03, 7.77, 9.92], [0.78, 2.71, 8.42]], "Mg": [[5.12, 3.98, 10.4], [8.87, 4.78, 5.23], [2.66, 2.93, 0.69], [7.74, 5.83, 10.48], [1.97, 8.69, 4.66], [1.79, 0.53, 6.75], [10.02, 5.67, 8.19]], "O": [[5.48, 0.48, 8.49], [6.33, 8.63, 8.39], [9.57, 8.5, 1.66], [10.03, 3.84, 7.45], [1.15, 6.4, 8.59], [2.6, 4.64, 6.39], [2.31, 0.74, 1.09], [0.34, 6.0, 0.84], [7.21, 4.85, 4.1], [8.93, 6.91, 9.3], [2.75, 10.63, 5.14], [7.43, 1.07, 5.91], [4.22, 10.02, 2.41], [8.64, 9.11, 6.83], [8.8, 2.86, 1.76], [6.15, 4.63, 1.28], [4.48, 2.12, 0.33], [5.69, 7.25, 2.99], [9.24, 2.86, 4.8], [4.71, 2.39, 6.08], [8.2, 6.34, 1.68], [2.64, 1.78, 8.08], [5.69, 9.67, 5.29], [7.18, 10.29, 2.97], [5.17, 3.62, 8.49], [6.37, 8.98, 0.39], [1.6, 2.59, 4.18], [7.09, 1.01, 0.31], [1.69, 9.36, 2.82], [0.03, 0.92, 2.7], [9.96, 4.89, 3.46], [7.28, 3.75, 6.58], [6.29, 6.63, 6.55], [3.61, 7.76, 5.22], [3.5, 4.76, 0.73], [8.03, 7.98, 4.32], [9.79, 9.91, 4.69], [9.26, 6.32, 6.42], [1.22, 10.15, 8.25], [1.32, 8.37, 10.65], [1.01, 8.21, 6.31], [0.34, 7.39, 3.96], [10.3, 1.59, 9.93], [8.83, 4.22, 10.07], [10.54, 1.26, 6.95], [1.59, 3.91, 9.87], [0.9, 3.14, 1.59], [3.74, 9.63, 10.04], [5.99, 5.93, 9.59], [5.13, 1.81, 3.55], [3.63, 7.56, 8.19], [8.86, 9.76, 9.74], [3.69, 7.31, 0.95], [4.29, 4.75, 3.78], [8.02, 1.63, 8.52]], "Sn": [[7.74, 10.07, 4.91], [9.85, 8.0, 5.52], [8.49, 2.3, 10.44], [6.92, 10.25, 9.52], [2.77, 9.33, 1.1], [10.42, 2.88, 3.21], [8.83, 2.35, 6.68], [10.07, 6.61, 2.43], [4.67, 5.72, 2.08]], "Zn": [[3.88, 0.92, 9.52], [2.18, 8.73, 8.89], [10.0, 8.16, 10.39], [7.85, 7.49, 7.77], [4.64, 0.69, 5.15], [10.59, 4.19, 0.31], [7.79, 4.44, 2.31], [6.18, 5.09, 7.74], [4.68, 8.75, 3.79], [6.64, 6.6, 4.65], [10.37, 9.73, 2.86], [2.76, 3.98, 4.61], [3.59, 3.36, 7.42], [6.1, 2.07, 7.59], [0.48, 1.19, 0.84]]}}, "density": {"method": "The volume that VASP's r²SCAN+rVV10 gave after the learned potential's quench.", "known_error": "It was 4% from the measured density (root mean square) in 45 oxide glasses and dense films.", "g_per_cm3": 5.79}, "thermal_conductivity": {"method": "Calculated by the harmonic theory of Allen and Feldman, in r²SCAN+rVV10 without spin, by our plane-wave PAW DFT code. That relaxed the cell's atoms again at its volume, to 0.003 eV/Å, and found its force constants by perturbation theory, at 500 eV and Γ. They were interpolated to 4×4×4 wavevectors, with the long-ranged forces of the Born charges. A mode's diffusivity sums its couplings to the others by the heat flux, and we gave that sum's delta function a Gaussian's standard deviation of 1.1 meV, which is four spacings of the lower half of the modes. The modes have Bose–Einstein statistics, and the structure is frozen at every temperature. Anharmonicity, the long free paths of sound waves, any electrons' heat and a film's interfaces are left out.", "known_error": "It usually reads low, and it failed its check on films. For about 55 bulk oxide glasses at room temperature, it gave a median 0.8 of the measured value, and 0.65 to 1.1 for eight in ten. About a quarter of those were measured as diffusivities, which we multiplied by our own heat capacities. For 19 oxide and nitride films the median was 0.8 too, but that range was 0.5 to 1.6, and it predicted the changes between one laboratory's films no better than assuming none. In–Zn and In–Ga–Zn oxides read 0.45 to 0.75, and no oxide of Hf or Zr could be checked. Other temperatures are nearly unchecked, and the cold values can be much lower still, as Si₃N₄'s was at 100 K.", "cautions": ["Some of these results are doubtful; see the notes after them."], "at_300_k_w_per_m_k": 0.794, "along_x_y_and_z_at_300_k_w_per_m_k": [0.748, 0.807, 0.828], "by_temperature_w_per_m_k": {"100 K": 0.441, "150 K": 0.581, "200 K": 0.679, "250 K": 0.747, "300 K": 0.794, "400 K": 0.852, "500 K": 0.882, "600 K": 0.901}, "notes_on_the_results": {"cautions": ["In this cell, the Bragg reflections are near or over our limit for a glass, so there may be some crystalline order."]}}, "dielectric_response": {"method": "Perturbation theory in r²SCAN+rVV10 by our DFT code, on a shifted 2×2×2 mesh, with the ions' part from the harmonic modes at Γ. One soft mode can dominate that part in a cell.", "known_error": "These weren't themselves checked against measurements. In 356 oxide cells both constants were a median 2% above those of a method in VASP, whose static constant erred by about 25% against measured oxides. That one was 1.6 to 1.8 times too high for five of nine films with much La or Zr, and only 0.4 to 0.6 of the four highest measured constants, those of Nb₂O₅, SrTa₂O₆, LaLuO₃ and a bismuth borate.", "electronic_dielectric_constant": 4.13, "static_dielectric_constant": 14.1, "mean_born_charges_e": {"In": 3.17, "Mg": 2.06, "O": -2.05, "Sn": 3.87, "Zn": 2.11}}, "notes_on_the_results": {"remarks": ["1 of the 6 melts showed Bragg peaks at first, and ended amorphous only when cooled again, faster."]}, "run_times": ["r²SCAN+rVV10 relaxation, perturbation theory with a field and Allen–Feldman sums in our DFT code (96 atoms): 597 s on 16 vCPUs (AMD EPYC)."]}